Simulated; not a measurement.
{"formula": "Ba4ZrTi3O12", "space_group": "I4mm", "property": "electronic permittivity and Born charges", "method": {"name": "HSE06 perturbation theory, with the ions held, on the structure from r²SCAN", "program": "dft", "known_error": "In our tests of HSE06 on 19 crystals without moments, the electronic permittivity was typically 2% from the measured one, and at worst 35% too low."}, "notes": ["The indices and the reflectance, at normal incidence, hold well below the gap and above the vibrations, and the polarisability is by Clausius and Mossotti's relation. A single permittivity is a mean over directions, and the single index and the reflectance follow from the mean electronic permittivity. The principal indices are listed lowest first, and the birefringence is their spread.", "Tensors have x along a and y in the plane of a and b, and a Born tensor is that of the atom at its site's listed position, with a row for each direction of the field. An element's sites are numbered in the structure's order.", "The remaining notes are on the crystal's structure and ground state.", "The gap in r²SCAN is typically 20 to 30% too narrow, by our tests."], "caution": "Some of these results are doubtful; see the notes after them.", "structure": {"cell": {"a": 8.073, "c": 8.209}, "sites": [["Ba", "8c", 0.2493, 0.2493, 0], ["Zr", "2a", 0, 0, 0.2525], ["Ti", "2a", 0, 0, 0.7505], ["Ti", "4b", 0, 0.5, 0.2376], ["O", "2a", 0, 0, -0.0004], ["O", "2a", 0, 0, 0.5147], ["O", "4b", 0, 0.5, 0.0163], ["O", "8d", 0.2496, 0, 0.7561], ["O", "8d", 0.2585, 0, 0.2594]], "relaxed_in": "r²SCAN", "starting_structure": "an ordered model of a disordered alloy, made by putting other elements into a structure from the Materials Project or the Crystallography Open Database and relaxing it with the learned potential PET-OMat"}, "values": {"electronic_permittivity": 4.84, "refractive_index": 2.2, "principal_refractive_indices": [2.163, 2.22, 2.22], "birefringence": 0.057, "reflectance_below_the_gap": 0.141, "electronic_polarisability_Å3_per_formula_unit": 35.9, "electronic_permittivity_tensor": [[4.93, 0, 0], [0, 4.93, 0], [0, 0, 4.68]], "born_charges_e": [{"site": "Ba", "mean": 2.74, "tensor": [[2.72, -0.03, 0.11], [-0.03, 2.72, 0.11], [0.1, 0.1, 2.79]]}, {"site": "Zr", "mean": 6.37, "tensor": [[6.4, 0, 0], [0, 6.4, 0], [0, 0, 6.3]]}, {"site": "Ti1", "mean": 6.55, "tensor": [[6.74, 0, 0], [0, 6.74, 0], [0, 0, 6.16]]}, {"site": "Ti2", "mean": 6.02, "tensor": [[6.58, 0, 0], [0, 6.15, 0], [0, 0, 5.33]]}, {"site": "O1", "mean": -3.01, "tensor": [[-2.09, 0, 0], [0, -2.09, 0], [0, 0, -4.85]]}, {"site": "O2", "mean": -3.04, "tensor": [[-2.05, 0, 0], [0, -2.05, 0], [0, 0, -5.02]]}, {"site": "O3", "mean": -2.72, "tensor": [[-1.91, 0, 0], [0, -1.88, 0], [0, 0, -4.36]]}, {"site": "O4", "mean": -3.08, "tensor": [[-5.31, 0, 0.11], [0, -2.0, 0], [0.09, 0, -1.93]]}, {"site": "O5", "mean": -3.03, "tensor": [[-5.02, 0, 0.13], [0, -2.09, 0], [0.17, 0, -1.99]]}]}, "ground_state": {"method": "r²SCAN", "program": "dft", "energy_above_hull_meV_per_atom": 7, "magnetic_order": "none"}, "notes_on_the_results": {"notes": ["The structure's stability wasn't tested in HSE06. In r²SCAN a vibration at Γ is imaginary, at 235i cm⁻¹."]}, "run_times": {"this_property": ["HSE06 single point (20 atoms, 3×3×3 k-mesh): 18 s on 16 vCPUs (AMD EPYC).", "HSE06 DFPT permittivity and Born charges with their ground state (20 atoms, 3×3×3 k-mesh): 4.3 min on 16 vCPUs (AMD EPYC).", "Together these used 74 vCPU-minutes."]}}